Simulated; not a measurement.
{"formula": "Mn2Pd8Sn", "space_group": "C2/m", "property": "magnetic ground state among collinear orders", "method": {"name": "r²SCAN", "program": "dft", "known_error": "On metals of V to Ni other than oxides and halides in our tests, it told rightly whether a magnet has a net moment or is an antiferromagnet in 82 of 96, made strong magnets' net moments 14% too large on average, and gave moments to 13 of 22 that have no magnetic order. Its competing phases and elements may have used any of our builds. Put on one zero, their energies agreed within 0.13 meV per atom in nine of ten, but about one magnetic run in fifty ended in another state."}, "notes": ["The moments are spins alone, and a site's is that within a sphere whose radius is about 0.4 of its atom's shortest bond.", "The values with spin–orbit coupling rest on a further run, with no atom moved and the spins started along c. All the others leave it out.", "Plain r²SCAN's moments in the antiferromagnetic metals that we tested were about right where the measured ones are large, but 1 to 2 μB too high where those are about 2 μB or less. Plain r²SCAN also gives moments, small or large, to many metals that have no magnetic order."], "caution": "Some of these results are doubtful; see the notes after them.", "structure": {"cell": {"a": 14.046, "b": 4.032, "c": 6.168, "beta": 105.43}, "sites": [["Mn", "4i", 0.2764, 0, 0.3535], ["Pd", "4i", 0.0967, 0, 0.4616], ["Pd", "4i", 0.1808, 0, 0.9164], ["Pd", "4i", 0.3544, 0, 0.8008], ["Pd", "4i", 0.4564, 0, 0.2714], ["Sn", "2a", 0, 0, 0]], "relaxed_in": "r²SCAN", "starting_structure": "a calculated one from the Alexandria database"}, "values": {"magnetic_order": "antiferromagnetic", "kind_of_order_is_decided_in_this_method": true, "net_moment_μB_per_formula_unit": 0.0, "site_moments_μB": {"Mn": [4.16, -4.16]}, "with_spin_orbit": {"sizes_of_spin_moments_μB": {"Mn": 4.15}}, "without_it_on_the_same_k_points": {"sizes_of_spin_moments_μB": {"Mn": 4.16}}, "list_of_orders": [{"order": "the ground state's order (spins opposed in all of the Mn–Mn pairs at 2.98 Å, all at 4.64 Å, all at 6.04 Å and none at 6.17 Å)", "energy_meV_per_magnetic_atom": -63}, {"order": "spins opposed in all of the Mn–Mn pairs at 2.98 Å, all at 4.64 Å, none at 6.04 Å and none at 6.17 Å", "energy_meV_per_magnetic_atom": -60}, {"order": "spins opposed in all of the Mn–Mn pairs at 2.98 Å, none at 4.64 Å, all at 6.04 Å and all at 6.17 Å", "energy_meV_per_magnetic_atom": -52}, {"order": "spins opposed in all of the Mn–Mn pairs at 2.98 Å, none at 4.64 Å, none at 6.04 Å and all at 6.17 Å", "energy_meV_per_magnetic_atom": -41}, {"order": "parallel spins", "energy_meV_per_magnetic_atom": 0}]}, "ground_state": {"method": "r²SCAN", "program": "dft", "energy_above_hull_meV_per_atom": 19}, "notes_on_the_results": {"notes": ["By their coarse meshes of k-points, the list's energies can be several meV off.", "Spins are opposed in all of the Mn–Mn pairs at 2.93 Å and in none at 4.03 Å. The spins form alternating (001) layers, 1.7 to 4.2 Å apart.", "This is the lowest state found from 12 collinear starts. The list's distances and energies, per Mn, are from rougher runs with fewer k-points, on the structure relaxed from parallel spins. With the two compared states relaxed and with the full k-points, this state lies 61 meV per Mn below parallel spins. The list leaves out further states, from −28 up."]}}